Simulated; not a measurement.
{"formula": "MnSnF6", "space_group": "P312", "property": "Bader charges", "method": {"name": "r²SCAN+U (U = 1.7 eV on Mn), with Bader's analysis of the density", "program": "our DFT code", "known_error": "In our tests on over 100 crystals, our DFT code's and VASP's mean charges of an element differed by 0.01 e in the median, and by about 0.3 e at most, in perchlorates, where our DFT code's match a calculation with all the electrons."}, "notes": ["A Bader charge is not an oxidation state: in a salt it's usually smaller, and in an alloy it also counts how the atoms share the space.", "Our own script averages the atoms' charges, and gives any maximum of the density on a bond between two like atoms of a non-metal or metalloid to those atoms.", "The values leave out spin–orbit coupling.", "The remaining notes are on the crystal's structure and ground state.", "In our tests on five chlorides and bromides, the gap in r²SCAN with a U was up to 1.5 eV too narrow. We have tested no fluoride, whose gap may be several eV too narrow.", "r²SCAN+U can choose the wrong magnetic order, or give one to a crystal that really has none."], "caution": "The crystal's structure or ground state is in some doubt; see the notes after the results.", "values": {"mean_charges_e": {"Mn": 1.7, "Sn": 2.86, "F": -0.76}, "mean_basin_volumes_Å3": {"Mn": 10.1, "Sn": 9.3, "F": 14.9}}, "structure": {"cell": {"a": 5.081, "c": 4.893}, "sites": [["Mn", "1a", 0, 0, 0], ["Sn", "1d", "1/3", "2/3", 0.5], ["F", "6l", 0.0271, 0.3455, 0.2614]], "relaxed_in": "r²SCAN+U (U = 1.7 eV on Mn)", "starting_structure": "a calculated one from the Alexandria database"}, "ground_state": {"method": "r²SCAN+U", "program": "our DFT code", "energy_above_hull_meV_per_atom": 8, "magnetic_order": "antiferromagnetic"}, "notes_on_the_results": {"notes": ["The remaining notes are on the crystal's structure and ground state.", "The crystal lies 8 meV per atom above another structure of this formula, one from the Materials Project in space group R-3."]}, "run_times": {"this_property": ["Our DFT code, r²SCAN+U single point with Bader charges (32 atoms, 128 k-points, spin-polarised): 3.0 min on 16 vCPUs (Intel Xeon)."]}}